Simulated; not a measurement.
{"formula": "AgCd5Cl12", "space_group": "C2/m", "property": "Bader charges", "method": {"name": "r²SCAN+rVV10, with Bader's analysis of the density", "program": "our DFT code", "known_error": "In our tests on over 100 crystals, our DFT code's and VASP's mean charges of an element differed by 0.01 e in the median, and by about 0.3 e at most, in perchlorates, where our DFT code's match a calculation with all the electrons."}, "notes": ["Sites are numbered by element in the order of the structure's list, and are given only where an element's atoms differ by 0.05 e or more.", "A Bader charge is not an oxidation state: in a salt it's usually smaller, and in an alloy it also counts how the atoms share the space.", "Our own script averages the atoms' charges, and gives any maximum of the density on a bond between two like atoms of a non-metal or metalloid to those atoms.", "The remaining notes are on the crystal's structure and ground state.", "Without a U, the gap in r²SCAN+rVV10 of a compound with moments on an open d shell can be several times too narrow.", "r²SCAN+rVV10 can choose the wrong magnetic order, or give one to a crystal that really has none."], "caution": "The crystal's structure or ground state is in some doubt; see the notes after the results.", "values": {"mean_charges_e": {"Ag": 0.85, "Cd": 1.21, "Cl": -0.58}, "charges_of_unlike_sites_e": {"Cl1": -0.6, "Cl2": -0.6, "Cl3": -0.52, "Cl4": -0.61}, "mean_basin_volumes_Å3": {"Ag": 16.5, "Cd": 15.8, "Cl": 28.7}}, "structure": {"cell": {"a": 6.711, "b": 11.319, "c": 11.911, "beta": 102.63}, "sites": [["Ag", "2a", 0, 0, 0], ["Cd", "2d", 0, 0.5, 0.5], ["Cd", "4g", 0, 0.3386, 0], ["Cd", "4h", 0, 0.1666, 0.5], ["Cl", "4i", 0.1211, 0, 0.3766], ["Cl", "4i", 0.3067, 0, 0.8678], ["Cl", "8j", 0.199, 0.1606, 0.1187], ["Cl", "8j", 0.1189, 0.3325, 0.3757]], "relaxed_in": "r²SCAN+rVV10", "starting_structure": "a calculated one from the Alexandria database"}, "ground_state": {"method": "r²SCAN+rVV10", "program": "our DFT code", "energy_above_hull_meV_per_atom": 12, "magnetic_order": "antiferromagnetic", "kind_of_order_is_decided_in_this_method": false}, "notes_on_the_results": {"notes": ["The remaining notes are on the crystal's structure and ground state.", "The magnetic order is undecided, since the lowest states are too close to rank with confidence."]}, "run_times": {"this_property": ["Our DFT code, r²SCAN+rVV10 single point with Bader charges (36 atoms, 54 k-points, spin-polarised): 2.0 min on 16 vCPUs (Intel Xeon)."]}}